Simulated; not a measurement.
{"formula": "C23H27N3O3S", "space_group": "P1", "property": "relaxed structure and formation energy", "method": {"name": "r²SCAN+rVV10", "program": "dft", "known_error": "On molecular and organic crystals with hydrogen in our tests, none with a Hubbard U, it put 14 formation energies 0.1 eV per atom below their measured enthalpies, and made volumes 5% too small, on average. Its competing phases and elements may have used any of our builds. Put on one zero, their energies agreed within 0.13 meV per atom in nine of ten, but about one magnetic run in fifty ended in another state."}, "notes": ["DFT took every step of the relaxation. No distortion of lower symmetry was looked for, except any that an order of spins or orbitals brings, so the crystal may be unstable against one.", "The hull is built from a list of measured and predicted phases of these elements, in the same method. Most of those were relaxed by a learned potential and then loosely by DFT, which in a few left the potential's cell as it was.", "The formation energy leaves out zero-point energy, which matters with so much hydrogen, and in our tests those of compounds rich in N–H bonds lay 0.06 to 0.19 eV per atom below their measured enthalpies.", "The cohesive energy is relative to free atoms, and not to free molecules.", "An organic compound can lie far above the hull and still keep, since its bonds change only over high barriers.", "The groups are judged by their atoms' distances, and leave out bonds to metals.", "A label such as C1 counts that element's sites, in the structure's order.", "The formation energy is relative to graphite, H₂ molecules, O₂ molecules, N₂ molecules and orthorhombic S₈.", "Our list of phases has no other structure of this formula, so none was compared."], "caution": "Some of these results are doubtful; see the notes after them.", "values": {"formation_energy_eV_per_atom": -0.157, "energy_above_hull_meV_per_atom": 168, "cohesive_energy_eV_per_atom": 4.83, "band_gap_eV": 1.55, "gap_is_direct": false, "least_direct_gap_eV": 1.57, "density_g_per_cm3": 1.39, "volume_Å3_per_atom": 8.89, "magnetic_order": "none", "covalent_groups_of_non_metals_per_formula_unit": {"C16H19N2": 1, "C7H8NO3S": 1}, "dimensions_of_bonding": 0, "is_polar": true, "nearest_neighbours_Å": {"H–N": 1.01, "C–H": 1.08, "C–N": 1.35, "C–C": 1.36, "O–S": 1.46}, "neighbours": {"C1, C2, C6, C7, C9, C11, C12, C15, C19, C20 and C21": "1 H at 1.08 to 1.09 Å and 2 C at 1.36 to 1.43 Å (C–C–C 120 to 126°)", "C3 and C13": "1 N at 1.35 to 1.37 Å and 2 C at 1.41 to 1.42 Å", "C4, C8 and C23": "3 C at 1.39 to 1.50 Å", "C5": "3 H (2 at 1.09 and 1 at 1.10 Å) and 1 C at 1.50 Å", "C10": "2 C at 1.39 and 1.41 Å (120° apart) and 1 S at 1.78 Å", "C14, C16 and C17": "3 H at 1.09 Å and 1 N at 1.45 to 1.46 Å", "C18 and C22": "1 H at 1.08 Å, 1 N at 1.35 Å and 1 C at 1.37 Å (N–C–C 120 to 122°)", "H1, H2, H3, H5, H6, H7, H8, H9, H10, H11, H12, H13, H14, H15, H16, H17, H18, H19, H20, H21, H22, H23, H24, H26 and H27": "1 C at 1.08 to 1.10 Å", "H4": "1 N at 1.01 Å, facing 1 O at 2.17 Å (N–H···O 132°)", "H25": "1 N at 1.02 Å, facing 1 O at 1.80 Å (N–H···O 169°)", "O1, O2 and O3": "1 S at 1.46 to 1.47 Å", "N1": "2 H at 1.01 and 1.02 Å (115° apart) and 1 C at 1.37 Å", "N2": "3 C (1 at 1.35 and 2 at 1.45 Å)", "N3": "3 C (2 at 1.35 and 1 at 1.46 Å)", "S": "3 O (1 at 1.46 and 2 at 1.47 Å) and 1 C at 1.78 Å"}, "lowest_mixture_of_other_formulas": [{"formula": "C", "share_of_atoms": 0.36}, {"formula": "CH4", "space_group": "I-43m", "share_of_atoms": 0.219, "formation_energy_eV_per_atom": -0.258, "structure_is_from": "the Materials Project"}, {"formula": "(NH4)2S", "space_group": "Fm-3m", "share_of_atoms": 0.193, "formation_energy_eV_per_atom": -0.377, "structure_is_from": "OQMD"}, {"formula": "NH3·H2O", "space_group": "Pbca", "share_of_atoms": 0.123, "formation_energy_eV_per_atom": -0.675}, {"formula": "H2O", "space_group": "R-3", "share_of_atoms": 0.105, "formation_energy_eV_per_atom": -1.067, "structure_is_from": "the Materials Project"}], "energy_above_that_mixture_meV_per_atom": 168}, "structure": {"cell": {"a": 7.015, "b": 8.934, "c": 9.863, "alpha": 96.57, "beta": 110.44, "gamma": 113.67}, "sites": [["C", "1a", 0, 0, 0], ["C", "1a", 0.0204, 0.1934, 0.8337], ["C", "1a", 0.0756, 0.0277, 0.3796], ["C", "1a", 0.0985, 0.7156, 0.3681], ["C", "1a", 0.1095, 0.5505, 0.3617], ["C", "1a", 0.146, 0.3443, 0.9472], ["C", "1a", 0.173, 0.5422, 0.786], ["C", "1a", 0.2173, 0.5116, 0.9285], ["C", "1a", 0.2503, 0.7052, 0.7735], ["C", "1a", 0.2791, 0.0208, 0.3944], ["C", "1a", 0.2874, 0.8673, 0.3883], ["C", "1a", 0.3395, 0.656, 0.0571], ["C", "1a", 0.3758, 0.8504, 0.904], ["C", "1a", 0.3981, 0.0459, 0.748], ["C", "1a", 0.4149, 0.8202, 0.0469], ["C", "1a", 0.6202, 0.1588, 0.0257], ["C", "1a", 0.7295, 0.5278, 0.9047], ["C", "1a", 0.7587, 0.7201, 0.7468], ["C", "1a", 0.8263, 0.8806, 0.7297], ["C", "1a", 0.887, 0.875, 0.362], ["C", "1a", 0.8979, 0.7231, 0.3563], ["C", "1a", 0.9262, 0.8372, 0.0108], ["C", "1a", 0.9513, 0.0281, 0.8565], ["H", "1a", 0.0765, 0.4352, 0.6833], ["H", "1a", 0.0991, 0.1045, 0.1042], ["H", "1a", 0.0647, 0.4809, 0.2469], ["H", "1a", 0.2084, 0.284, 0.4267], ["H", "1a", 0.217, 0.7226, 0.6623], ["H", "1a", 0.2016, 0.3412, 0.0642], ["H", "1a", 0.2832, 0.5729, 0.4338], ["H", "1a", 0.2252, 0.95, 0.6655], ["H", "1a", 0.4014, 0.1697, 0.7621], ["H", "1a", 0.3731, 0.6357, 0.1678], ["H", "1a", 0.449, 0.8691, 0.4034], ["H", "1a", 0.5216, 0.0499, 0.7028], ["H", "1a", 0.5013, 0.927, 0.1482], ["H", "1a", 0.5359, 0.2075, 0.0798], ["H", "1a", 0.5583, 0.4815, 0.902], ["H", "1a", 0.7367, 0.128, 0.1097], ["H", "1a", 0.6691, 0.6034, 0.6538], ["H", "1a", 0.7249, 0.2582, -0.0104], ["H", "1a", 0.7872, 0.8943, 0.6168], ["H", "1a", 0.7234, 0.443, 0.8131], ["H", "1a", 0.7312, 0.8796, 0.3531], ["H", "1a", 0.8513, 0.5363, 0.0139], ["H", "1a", 0.7493, 0.6073, 0.3432], ["H", "1a", 0.9624, 0.1938, 0.7163], ["H", "1a", 0.9282, 0.1784, 0.3998], ["H", "1a", 0.9593, 0.8095, 0.118], ["H", "1a", 0.9876, 0.4649, 0.3978], ["O", "1a", 0.4805, 0.2674, 0.2935], ["O", "1a", 0.5608, 0.3353, 0.5592], ["O", "1a", 0.7158, 0.1674, 0.4668], ["N", "1a", 0.057, 0.1742, 0.377], ["N", "1a", 0.4557, 0.0115, 0.893], ["N", "1a", 0.8076, 0.6994, 0.8864], ["S", "1a", 0.5289, 0.2131, 0.4301]], "relaxed_in": "r²SCAN+rVV10", "before_relaxation": {"source": "a measured one from the Crystallography Open Database", "space_group": "P1", "cell": {"a": 7.265, "b": 8.983, "c": 10.109, "alpha": 97.82, "beta": 110.42, "gamma": 112.3}, "sites": [["C", "1a", 0, 0, 0], ["C", "1a", 0.0042, 0.1909, 0.8385], ["C", "1a", 0.0893, 0.0392, 0.4055], ["C", "1a", 0.114, 0.7302, 0.3744], ["C", "1a", 0.1339, 0.5633, 0.362], ["C", "1a", 0.147, 0.3391, 0.9491], ["C", "1a", 0.1561, 0.54, 0.7957], ["C", "1a", 0.2201, 0.5065, 0.933], ["C", "1a", 0.2326, 0.7033, 0.7869], ["C", "1a", 0.2804, 0.0335, 0.4063], ["C", "1a", 0.2904, 0.8795, 0.3903], ["C", "1a", 0.3659, 0.6499, 0.0624], ["C", "1a", 0.3796, 0.8473, 0.9167], ["C", "1a", 0.3982, 0.0423, 0.7668], ["C", "1a", 0.4404, 0.8126, 0.0549], ["C", "1a", 0.6045, 0.1541, 0.0426], ["C", "1a", 0.7242, 0.5346, 0.911], ["C", "1a", 0.733, 0.7225, 0.7552], ["C", "1a", 0.797, 0.8781, 0.738], ["C", "1a", 0.9121, 0.8882, 0.3876], ["C", "1a", 0.9251, 0.7361, 0.3717], ["C", "1a", 0.9313, 0.8403, 0.0138], ["C", "1a", 0.9379, 0.0254, 0.8612], ["H", "1a", 0.0599, 0.4497, 0.7088], ["H", "1a", 0.0898, 0.0933, 0.0851], ["H", "1a", 0.1586, 0.5353, 0.2767], ["H", "1a", 0.1821, 0.2809, 0.4302], ["H", "1a", 0.1872, 0.7197, 0.6944], ["H", "1a", 0.2034, 0.3325, 0.0448], ["H", "1a", 0.2557, 0.5777, 0.4498], ["H", "1a", 0.2977, 0.9382, 0.6873], ["H", "1a", 0.3293, 0.1149, 0.766], ["H", "1a", 0.4119, 0.633, 0.1547], ["H", "1a", 0.4169, 0.8765, 0.3903], ["H", "1a", 0.5299, 0.0973, 0.7539], ["H", "1a", 0.533, 0.9025, 0.1423], ["H", "1a", 0.5375, 0.2271, 0.048], ["H", "1a", 0.5658, 0.4786, 0.8707], ["H", "1a", 0.6308, 0.1166, 0.1288], ["H", "1a", 0.6425, 0.6274, 0.6717], ["H", "1a", 0.7423, 0.2147, 0.0386], ["H", "1a", 0.7471, 0.8881, 0.6431], ["H", "1a", 0.7715, 0.4693, 0.86], ["H", "1a", 0.7841, 0.8896, 0.3862], ["H", "1a", 0.7868, 0.5455, 0.0148], ["H", "1a", 0.8054, 0.6376, 0.3593], ["H", "1a", 0.945, 0.1951, 0.7421], ["H", "1a", 0.9556, 0.1904, 0.4196], ["H", "1a", 0.9766, 0.8269, 0.1076], ["H", "1a", 0.9997, 0.4736, 0.3518], ["O", "1a", 0.4375, 0.2846, 0.3109], ["O", "1a", 0.5758, 0.3347, 0.5718], ["O", "1a", 0.6773, 0.17, 0.4275], ["N", "1a", 0.0737, 0.1891, 0.4203], ["N", "1a", 0.4557, 0.0068, 0.9085], ["N", "1a", 0.7982, 0.7025, 0.892], ["S", "1a", 0.5119, 0.2206, 0.4305]]}}, "measured": ["Measured at an unlisted temperature: a = 7.265 Å, b = 8.983 Å, c = 10.109 Å, α = 97.82°, β = 110.42° and γ = 112.30° (Sun et al., Crystal Growth & Design, 2012; COD 4507085). The relaxed volume is 6.9% smaller. In the measured cell, the relaxed fractional coordinates put the farthest atom 0.77 Å from its measured place."], "notes_on_the_results": {"notes": ["The crystal's relaxation moved far from the starting structure.", "Its volume ends 7% smaller than in the measured structure from which it began. The calculation leaves out thermal and zero-point expansion.", "The strongest bonds, judged by their lengths, form separate C₁₆H₁₉N₂ and C₇H₈O₃NS groups, and the shortest contact between those is H–O at 1.80 Å. That joins two of one kind of part, and not parts of different kinds. Between atoms other than H it is O–N at 2.81 Å.", "No moments survive from a start with parallel spins.", "The band gap is indirect, from Γ to the zone-boundary point k = (0, 0.5, −0.5). The least direct gap lies at the zone-boundary point k = (0, 0.5, −0.5). Here k is in the reciprocal axes of the conventional cell.", "In our tests on crystals of molecules, so narrow a gap in r²SCAN+rVV10 was typically 25 to 40% narrower than HSE06's, which may itself be too narrow."]}, "run_times": {"relaxation_and_ground_state": ["The learned potential PET-MAD, first guess at the structure, which DFT may not use (57 atoms): 38 s on 4 vCPUs (Intel Xeon).", "r²SCAN+rVV10 single point, 2 runs (57 atoms, 24 k-points, spin-polarised): 19 to 21 s each on 16 vCPUs (AMD EPYC).", "r²SCAN+rVV10 relaxation, 6 runs (57 atoms): from 16 s (24 k-points, 2 steps) to 74 s (24 k-points, 19 steps) on 16 vCPUs (AMD EPYC), summing to 4.4 min.", "r²SCAN+rVV10 single point with band energies, 4 runs (57 atoms, 24 k-points): from 17 s (bands at 15 k-points) to 34 s (bands at 94 k-points) on 16 vCPUs (AMD EPYC), summing to 94 s.", "Together these used 1.8 vCPU-hours."]}}